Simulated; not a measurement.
{"formula": "NbMnNi", "space_group": "Imma", "property": "electric field gradients and quadrupole couplings", "method": {"name": "r²SCAN", "program": "our DFT code", "known_error": "In our tests on 74 crystals, none a known magnet or with a U, 83 quadrupole couplings lay typically 10% from the measured ones, but small ones can be far off, and in four salts with nearly degenerate d orbitals Fe's Mössbauer splittings were mostly 1.6 to 3 times too large."}, "notes": ["The gradients are for atoms at rest. Vzz is the tensor's principal value of largest size. A coupling is the size of eQVzz/h, for the isotope's tabulated quadrupole moment Q (Stone, IAEA, INDC(NDS)-0833, 2021).", "The gradient at Ni is less sure than the known error says. In our repeats of gradients over 0.3 × 10²¹ V/m² that passed our other checks, our DFT code's and VASP's sizes differed by over a quarter at 17 of 48 sites of Ni and 12 of 44 of Ir, against 4% of all others.", "The remaining notes are on the crystal's structure and ground state.", "r²SCAN can give a metal moments that are too large, or that the real one lacks, and can choose the wrong order."], "caution": "Some of these results are doubtful; see the notes after them.", "structure": {"cell": {"a": 4.891, "b": 4.922, "c": 6.816}, "sites": [["Nb", "4e", 0, 0.25, 0.6258], ["Mn", "4c", 0.25, 0.25, 0.25], ["Ni", "4a", 0, 0, 0]], "relaxed_in": "r²SCAN", "starting_structure": "a calculated one from the Alexandria database"}, "values": {"sites": {"Nb": {"Vzz_1e21_V_per_m2": 2.03, "asymmetry": 0.3, "Vzz_axis": "along b", "isotope": "93Nb", "quadrupole_coupling_size_MHz": 15.7, "highest_NQR_line_MHz": 2.6}, "Mn": {"Vzz_1e21_V_per_m2": -0.93, "asymmetry": 0.65, "isotope": "55Mn", "quadrupole_coupling_size_MHz": 7.42, "highest_NQR_line_MHz": 2.08}, "Ni": {"Vzz_1e21_V_per_m2": 1.56, "asymmetry": 0.78, "isotope": "61Ni", "quadrupole_coupling_size_MHz": 6.12, "highest_NQR_line_MHz": 3.36}}}, "ground_state": {"method": "r²SCAN", "program": "our DFT code", "energy_above_hull_meV_per_atom": 52, "magnetic_order": "antiferromagnetic"}, "notes_on_the_results": {"notes": ["By Löwdin's projections, Nb's d orbitals hold 4.48 electrons, and dxy + dx²−y² − (dxz + dyz)/2 − dz² is +0.03, with z along the axis of Vzz. These counts move charge from anions to cations, so they compare only between sites with like neighbours, and to about 0.03 electron. A positive imbalance makes Vzz more positive, but uneven p orbitals, which aren't counted, often outweigh it.", "At Mn and Ni, a coarser mesh of k-points may change the gradient by up to a quarter, or by 0.04 × 10²¹ V/m² where it is small.", "The gradients are those of the magnetic state, whose order, uneven filling of the orbitals or slight distortion can give a site a gradient or an asymmetry that the structure's symmetry forbids. Where it makes a site's atoms differ, the largest is given. Vzz runs from +1.58 to +2.03 at Nb and from −1.20 to +1.56 at Ni. An NQR line leaves out the hyperfine field of that order, which would split it.", "The remaining notes are on the crystal's structure and ground state.", "In its magnetic order, a distortion shifts atoms by up to 0.04 Å, which is averaged out in the structure that is given."]}, "run_times": {"this_property": ["Our DFT code, r²SCAN single point with electric field gradients, 2 runs (24 atoms, spin-polarised): 98 s (250 k-points) and 3.8 min (600 k-points) on 16 vCPUs (Intel Xeon).", "Our DFT code, r²SCAN single point (24 atoms, 250 k-points, spin-polarised): 2.1 min on 16 vCPUs (Intel Xeon).", "Together these used 2.0 vCPU-hours."]}}